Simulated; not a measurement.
{"formula": "Ti2VAl2", "space_group": "Amm2", "property": "orbital make-up of the electronic states", "method": {"name": "r²SCAN, with Löwdin's projections of the states", "program": "our DFT code", "known_error": "In our tests on 61 crystals, our DFT code and VASP agreed within 0.05 eV on a centre and 1 point on a share nine times in ten, but another choice of orbitals often changes a share by 10 to 60% of itself, and typically moves a centre by 0.1 eV, or by 0.3 for an early metal's d and 0.7 for a metal's p."}, "notes": ["Our DFT code projects the states on free atoms' orbitals, made orthogonal by Löwdin's method, and our own script averages over energy, so counts and shares are approximate.", "A shell's centre is the mean energy of the middle 80% of its filled states, over all its element's atoms, and its marks are the means around their 10% and 90% points. Its count includes its share of the bonds, so a formally empty shell has one too.", "Energies are from the Fermi level, and states are counted down to −17 eV. A shell may have gaps between its marks, so its centre is a mean and needn't be a level. Weight in a distant band can pull a mark far out, and the centre too.", "Densities of states are of both spins, and are converged to about 5%, except beside narrow peaks and in dips. Those at the Fermi level are averaged over about 0.1 eV, so beside a steep edge they take in its tail.", "The rest of the states lies in shells that aren't named, such as most elements' outer s, or in no orbital, as between the atoms. Most metals' empty p shells aren't projected on, so their neighbours' counts and shares take in part of that weight.", "The remaining notes are on the crystal's structure and ground state.", "r²SCAN can give a metal moments that are too large, or that the real one lacks, and can choose the wrong order."], "structure": {"cell": {"a": 2.68, "b": 4.346, "c": 13.415}, "sites": [["Ti", "2a", 0, 0, 0], ["Ti", "2a", 0, 0, 0.2004], ["V", "2a", 0, 0, 0.3956], ["Al", "2b", 0.5, 0, 0.5903], ["Al", "2b", 0.5, 0, 0.8095]], "relaxed_in": "r²SCAN", "starting_structure": "a calculated one from the Alexandria database"}, "values": {"filled_shells": {"Ti 3d": {"electrons_per_atom": 3.0, "centre_eV": -1.51, "lower_mark_eV": -3.7, "upper_mark_eV": -0.3}, "V 3d": {"electrons_per_atom": 4.0, "centre_eV": -1.7, "lower_mark_eV": -3.4, "upper_mark_eV": -0.5}, "Al 3p": {"electrons_per_atom": 2.5, "centre_eV": -3.16, "lower_mark_eV": -6.4, "upper_mark_eV": -1.2}}, "states_at_the_fermi_level_per_eV_per_atom": 0.54, "mean_states_per_eV_per_atom_in_ranges_from_the_fermi_level": {"−1.5 to 0 eV": 0.8, "−0.3 to 0 eV": 0.64, "0 to 0.3 eV": 0.56, "0 to 1.5 eV": 0.84}, "shares_at_the_fermi_level_percent": {"Ti 3d": 60, "V 3d": 25, "Al 3p": 7, "the rest": 8}, "states_at_the_fermi_level_per_eV_per_atom_of_its_element": {"Ti 3d": 0.81, "V 3d": 0.67, "Al 3p": 0.092}}, "ground_state": {"method": "r²SCAN", "program": "our DFT code", "energy_above_hull_meV_per_atom": 84, "magnetic_order": "antiferromagnetic"}, "notes_on_the_results": {"notes": ["Within 1.5 eV of the Fermi level the density of states, per eV and atom and averaged over about 0.1 eV, is highest (1.25) at the upper end of that range. Within 1.5 eV of the Fermi level it is lowest (0.53) at +0.05 eV."]}, "run_times": {"this_property": ["Our DFT code, r²SCAN single point with density of states (10 atoms, 567 k-points, 3,072-point k-mesh for the density of states, spin-polarised): 2.3 min on 16 vCPUs (Intel Xeon)."]}}